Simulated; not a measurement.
{"formula": "BaSr2MgO", "space_group": "P4/mmm", "property": "Bader charges", "method": {"name": "r²SCAN+rVV10, with Bader's analysis of the density", "program": "our DFT code", "known_error": "In our tests on over 100 crystals, our DFT code's and VASP's mean charges of an element differed by 0.01 e in the median, and by about 0.3 e at most, in perchlorates, where our DFT code's match a calculation with all the electrons."}, "notes": ["A Bader charge is not an oxidation state: in a salt it's usually smaller, and in an alloy it also counts how the atoms share the space.", "Our own script averages the atoms' charges, and gives any maximum of the density on a bond between two like atoms of a non-metal or metalloid to those atoms.", "Electrons between the atoms, as in an electride, count as an atom's unless the density has a maximum there."], "structure": {"cell": {"a": 5.183, "c": 5.778}, "sites": [["Ba", "1a", 0, 0, 0], ["Sr", "2e", 0, 0.5, 0.5], ["Mg", "1c", 0.5, 0.5, 0], ["O", "1b", 0, 0, 0.5]], "relaxed_in": "r²SCAN+rVV10", "starting_structure": "a calculated one from the Alexandria database"}, "values": {"mean_charges_e": {"Ba": 0.91, "Sr": 1.19, "Mg": -1.73, "O": -1.55}, "mean_basin_volumes_Å3": {"Ba": 33.4, "Sr": 24.0, "Mg": 55.6, "O": 18.3}}, "ground_state": {"method": "r²SCAN+rVV10", "program": "our DFT code", "energy_above_hull_meV_per_atom": 90, "magnetic_order": "none"}, "run_times": {"this_property": ["Our DFT code, r²SCAN+rVV10 single point with Bader charges (5 atoms, 588 k-points): 12 s on 4 vCPUs (AMD EPYC)."]}}